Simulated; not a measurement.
{"property": "how strain changes a hop's barrier", "host": "rutile GeO2", "formula": "GeO2", "defect": "an interstitial C", "symbol": "C_i", "method": "Plane-wave PAW DFT, in a supercell of 144 sites with one k-point away from Γ, Gaussian smearing of 0.01 eV and no symmetry, at 0 K and without vibrations, dispersion or spin–orbit coupling. The starts are the lowest form and the highest saddle of the lowest path for long-range travel that a search with elastic bands had found in r²SCAN, without strain and with an older build. r²SCAN relaxed the atoms to 0.005 eV/Å without strain, and to 0.01 at each strain of the series. The saddle, to twice those forces, came from a minimum-mode search that tested its curvature and order once but not its ends, and was mostly followed by relaxations across that mode and our own Newton steps along it. HSE06 and PBEsol each moved the atoms again, without strain. Each method has its own lattice and elastic constants, and its cutoff's middle is 570 eV in r²SCAN, 510 eV in HSE06 and 510 eV in PBEsol. Each relaxed cell was searched for lower electronic states. A strained one starts from the unstrained structure and magnetic order, so another form may come lower under strain. Dipoles come from the stress less the perfect supercell's, averaged over the defect's own symmetry. Charged formation energies have Kumagai and Oba's correction, with r²SCAN's static permittivity and its slope in the strain. Their dipoles take the band edge's own slope, in place of the program's estimated offset. A barrier is a plain difference of energies.", "known_error": "This kind missed its check against measurements. The main methods missed five measured migration volumes, all small, by 93% of their mean size on average. Only one was in a host with a gap, germanium, where r²SCAN has the right sign but over twice the size. No saddle's anisotropy was checked. A migration volume can depend on the supercell's size, mostly in oxides and Ge. In r²SCAN a larger supercell changed 13 of 77 migration volumes by over 10% and 0.5 Å³, with a median of 19% among those. Ten of them were among the 32 in oxides, and two among the five in Ge.", "definitions": "Strain and stress are positive in tension. The conventional cell's a lies along x and its b in the plane of x and y, and tensors are listed as xx, yy, zz, yz, xz and xy. The elastic dipole is minus the formation energy's slope in the strain, with the atoms' chemical potentials fixed. The relaxation volume is that energy's slope in the pressure, where 1 Å³ is 6.24 meV/GPa. It's the crystal's change of volume at a fixed number of sites. An atom's listed neighbours are only its nearest, and may leave out bonds that are over about a tenth longer. A charged defect's values depend on where its electrons go, and have the Fermi level tied to the valence band's top unless they name the conduction band. Where a strain splits either edge, dipoles and slopes take its mean. The barrier is the saddle's energy over the lowest form's, which needn't lie beside it, and leaves out the defect's formation. The migration dipole is the saddle's less the mean over the lowest form's orientations, and a positive migration volume means that pressure raises the barrier. Under biaxial strain the crystal is a film on the named plane with a free face, and under uniaxial stress a bar along the named direction with free sides, both by linear elasticity. Slopes are for the printed orientation under each equivalent plane or direction. The series takes at each sign the one that lowers the energy most, as if the defect could turn, and does so for the form and the saddle separately, so it gives the easiest copy of this hop, which needn't be enough for long-range travel. The barrier's slopes hold only while a strain splits the lowest form's orientations by less than kT.", "notes": ["This charge needn't be the stable one at a given Fermi level."], "host_crystal": {"space_group": "P4_2/mnm", "a_b_c_Å": {"r²SCAN": [4.412, 4.412, 2.87], "HSE06": [4.408, 4.408, 2.861], "PBEsol": [4.428, 4.428, 2.884]}, "volume_per_atom_Å3": {"r²SCAN": 9.31, "HSE06": 9.27, "PBEsol": 9.42}, "bulk_modulus_GPa": {"r²SCAN": 241, "HSE06": 244, "PBEsol": 220}, "elastic_constants_in_r²SCAN_GPa": {"C11": 324, "C12": 181, "C13": 177, "C33": 581, "C44": 157, "C66": 259}, "band_gap_eV": {"r²SCAN": 2.5, "HSE06": 3.85, "PBEsol": 1.58}, "gap_under_pressure_meV_per_GPa": {"r²SCAN": 51.4, "HSE06": 52.8, "PBEsol": 51.4}}, "lowest_form": {"charge": 2, "net_spin_μB": 0, "structure_in_r²SCAN": {"point_group_within_0.1_Å": "m", "in_words": "One C has 3 O at 1.42 to 1.43 Å and 1 Ge at 1.89 Å, and lies 0.79 Å from a site of Ge, which in the perfect crystal has 6 neighbours at a mean 1.89 Å. One Ge lies between the sites, with 3 O at 1.76 to 1.78 Å, 1 C at 1.89 Å and 1 O at 2.00 Å.", "nearest_atoms_Å": ["Ge -0.17 -0.93 0.00", "C 0.17 0.93 0.00", "O 0.85 1.15 -1.23", "O 0.85 1.15 1.23", "O -1.09 1.61 0.00", "O 1.54 -1.33 0.00", "O -0.86 -0.83 -1.63", "O -0.86 -0.83 1.63", "O -1.10 -2.71 0.00"]}, "Bader_charges_and_volumes_in_r²SCAN": "C +1.16 e and 4.3 Å³; Ge +2.40 e and 6.6 Å³; the perfect host's Ge +2.61 e and 5.9 Å³; the perfect host's O -1.31 e and 11.0 Å³", "elastic_dipole_eV": {"r²SCAN": [14.4, 20.2, 13.3, 0.0, 0.0, 3.0], "HSE06": [14.0, 20.3, 13.2, 0.0, 0.0, 2.9], "PBEsol": [13.4, 18.6, 12.6, 0.0, 0.0, 2.9]}, "relaxation_volume_Å3": {"r²SCAN": 11.1, "HSE06": 10.9, "PBEsol": 11.3}, "relaxation_volume_with_the_Fermi_level_at_the_conduction_band_Å3": {"r²SCAN": 27.6, "HSE06": 27.8, "PBEsol": 27.8}}, "saddle": {"charge": 2, "net_spin_μB": 0, "structure_in_r²SCAN": {"point_group_within_0.1_Å": "1", "in_words": "One C lies between the sites, with 2 O at 1.32 to 1.34 Å. The host's other largest moves are O by 0.47 Å, Ge by 0.38 Å and O by 0.33 Å.", "nearest_atoms_Å": ["C 0.00 0.00 0.00", "O 0.72 0.99 -0.51", "O 0.83 -0.85 0.63", "O -1.81 0.87 1.09", "Ge 2.30 -0.26 -0.60"]}, "Bader_charges_and_volumes_in_r²SCAN": "C +1.18 e and 5.6 Å³", "elastic_dipole_eV": {"r²SCAN": [18.2, 18.7, 19.3, 6.6, -4.4, -1.7], "HSE06": [18.4, 19.0, 19.4, 6.7, -4.3, -1.6], "PBEsol": [17.1, 17.1, 19.2, 5.9, -4.4, -2.2]}, "relaxation_volume_Å3": {"r²SCAN": 12.3, "HSE06": 12.3, "PBEsol": 12.7}, "relaxation_volume_with_the_Fermi_level_at_the_conduction_band_Å3": {"r²SCAN": 28.8, "HSE06": 29.3, "PBEsol": 29.1}}, "hop": {"largest_moves_between_its_ends": "C by (-1.5, -0.2, -0.1) Å and O by (-0.8, 0.0, 0.6) Å", "barrier_eV": {"r²SCAN": 3.16, "HSE06": 3.33, "PBEsol": 3.06}, "migration_dipole_eV": {"r²SCAN": [0.8, 1.4, 6.0, 6.6, -4.4, -1.7], "HSE06": [1.2, 1.8, 6.3, 6.7, -4.3, -1.6], "PBEsol": [1.1, 1.1, 6.6, 5.9, -4.4, -2.2]}, "migration_volume_Å3": {"r²SCAN": 1.3, "HSE06": 1.4, "PBEsol": 1.4}, "slopes_of_the_barrier": {"meV_per_%_of_biaxial_strain": {"(0 0 1)": {"r²SCAN": 14, "HSE06": 8, "PBEsol": 19}}, "meV_per_%_of_strain_under_uniaxial_stress": {"[1 0 0]": {"r²SCAN": 8, "HSE06": 6, "PBEsol": 5}, "[0 1 0]": {"r²SCAN": 0, "HSE06": -2, "PBEsol": 5}}}, "classical_rates_with_an_assumed_prefactor_of_1e13_per_s": {"at_400_°C": {"log10_of_hops_per_s": {"r²SCAN": -10.7, "HSE06": -11.9, "PBEsol": -9.9}, "factor_at_1_GPa_of_pressure": {"r²SCAN": 0.87, "HSE06": 0.86, "PBEsol": 0.86}, "range_of_the_methods_in_decades": 2.0}}}, "agreement_of_the_methods": "Each of the defect's volumes and slopes has 3 methods. Of the 6 that aren't close to zero, they agree on every sign, and their range is a median 3% of the largest size.", "series_in_r²SCAN": {"hydrostatic_pressure": {"volume_change_%": [-1.5, 0.0, 1.5], "pressure_GPa": [3.79, 0.0, -3.44], "lowest_form": {"mean_distance_from_C_to_its_3_nearest_O_Å": [1.42, 1.424, 1.427]}, "saddle": {"mean_distance_from_C_to_its_2_nearest_O_Å": [1.335, 1.335, 1.334]}, "barrier_eV": [3.184, 3.16, 3.128]}, "biaxial_strain_on_(0 0 1)": {"strain_%": [-2.0, -1.0, 0.0, 1.0, 2.0], "stress_GPa": [-8.91, -4.21, 0.0, 3.72, 6.98], "volume_change_per_unit_strain": 1.39, "lowest_form": {"mean_distance_from_C_to_its_3_nearest_O_Å": [1.416, 1.42, 1.424, 1.427, 1.43]}, "saddle": {"mean_distance_from_C_to_its_2_nearest_O_Å": [1.327, 1.33, 1.335, 1.339, 1.344]}, "barrier_eV": [3.086, 3.134, 3.16, 3.161, 3.135]}, "uniaxial_stress_along_[1 0 0]_unless_another_is_named": {"strain_%": [-1.0, 0.0, 1.0], "stress_GPa": [-2.09, 0.0, 2.06], "volume_change_per_unit_strain": 0.37, "lowest_form": {"direction": ["[1 0 0]", null, "[0 1 0]"], "mean_distance_from_C_to_its_3_nearest_O_Å": [1.421, 1.424, 1.423]}, "saddle": {"direction": ["[1 0 0]", null, "[0 1 0]"], "mean_distance_from_C_to_its_2_nearest_O_Å": [1.332, 1.335, 1.335]}, "barrier_eV": [3.204, 3.16, 3.211]}}, "run_times": ["r²SCAN relaxation and search for lower states of the perfect supercell, in the DFT code (144 atoms): 155 s on 8 vCPUs (Intel Xeon).", "r²SCAN relaxation and search for lower states, in the DFT code (145 atoms): 114 s on 8 vCPUs (AMD EPYC).", "r²SCAN relaxations and searches for lower states under strain of the perfect supercell, in the DFT code, 4 runs (144 atoms): 183 to 333 s each on 8 vCPUs (AMD EPYC).", "r²SCAN relaxations and searches for lower states under strain, in the DFT code (145 atoms): 693 s on 8 vCPUs (AMD EPYC).", "r²SCAN saddle search and search for lower states, in the DFT code (145 atoms): 740 s on 8 vCPUs (AMD EPYC).", "r²SCAN saddle searches and searches for lower states under strain, in the DFT code (145 atoms): 10,638 s on 8 vCPUs (Intel Xeon).", "HSE06 relaxation and search for lower states of the perfect supercell, in the DFT code (144 atoms): 21 s on one H200.", "HSE06 relaxation and search for lower states, in the DFT code (145 atoms): 585 s on 16 vCPUs (AMD EPYC).", "HSE06 saddle search and search for lower states, in the DFT code (145 atoms): 1,073 s on 16 vCPUs (Intel Xeon).", "PBEsol relaxation and search for lower states of the perfect supercell, in the DFT code (144 atoms): 51 s on 8 vCPUs (AMD EPYC).", "PBEsol relaxation and search for lower states, in the DFT code (145 atoms): 351 s on 8 vCPUs (Intel Xeon).", "PBEsol saddle search and search for lower states, in the DFT code (145 atoms): 272 s on 8 vCPUs (Intel Xeon)."]}